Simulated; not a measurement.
{"formula": "Co4Pt", "space_group": "Imma", "property": "orbital make-up of the electronic states", "method": {"name": "r²SCAN, with Löwdin's projections of the states", "program": "our DFT code", "known_error": "In our tests on 61 crystals, our DFT code and VASP agreed within 0.05 eV on a centre and 1 point on a share nine times in ten, but another choice of orbitals often changes a share by 10 to 60% of itself, and typically moves a centre by 0.1 eV, or by 0.3 for an early metal's d and 0.7 for a metal's p."}, "notes": ["Our DFT code projects the states on free atoms' orbitals, made orthogonal by Löwdin's method, and our own script averages over energy, so counts and shares are approximate.", "A shell's centre is the mean energy of the middle 80% of its filled states, over all its element's atoms, and its marks are the means around their 10% and 90% points. Its count includes its share of the bonds, so a formally empty shell has one too.", "Energies are from the Fermi level, and states are counted down to −12 eV. A shell may have gaps between its marks, so its centre is a mean and needn't be a level. Weight in a distant band can pull a mark far out, and the centre too.", "Densities of states are of both spins, and are converged to about 5%, except beside narrow peaks and in dips. Those at the Fermi level are averaged over about 0.1 eV, so beside a steep edge they take in its tail.", "The rest of the states lies in shells that aren't named, such as most elements' outer s, or in no orbital, as between the atoms. Most metals' empty p shells aren't projected on, so their neighbours' counts and shares take in part of that weight.", "These states are calculated without spin–orbit coupling, which would split Pt 5d.", "The remaining notes are on the crystal's structure and ground state.", "r²SCAN puts the magnetic metals Cr, Fe and Co too low in energy beside many of their compounds, so one that has been made can seem unstable, most of all where that element is among its competing phases.", "r²SCAN can give a metal moments that are too large, or that the real one lacks, and can choose the wrong order."], "values": {"filled_shells": {"Co 3d": {"electrons_per_atom": 7.7, "centre_eV": -2.93, "lower_mark_eV": -5.2, "upper_mark_eV": -1.0}, "Pt 5d": {"electrons_per_atom": 9.1, "centre_eV": -4.06, "lower_mark_eV": -6.0, "upper_mark_eV": -1.5}}, "states_at_the_fermi_level_per_eV_per_atom": 0.63, "mean_states_per_eV_per_atom_in_ranges_from_the_fermi_level": {"−1.5 to 0 eV": 0.96, "−0.3 to 0 eV": 0.6, "0 to 0.3 eV": 0.8, "0 to 1.5 eV": 1.14}, "shares_at_the_fermi_level_percent": {"Co 3d": 80, "Pt 5d": 6, "the rest": 14}, "states_at_the_fermi_level_per_eV_per_atom_of_its_element": {"Co 3d": 0.63, "Pt 5d": 0.2}}, "structure": {"cell": {"a": 3.917, "b": 5.07, "c": 11.961}, "sites": [["Co", "4a", 0, 0, 0], ["Co", "4e", 0, 0.25, 0.3895], ["Co", "8h", 0, 0.0155, 0.2003], ["Pt", "4e", 0, 0.25, 0.6067]], "relaxed_in": "r²SCAN", "starting_structure": "a calculated one from the Alexandria database"}, "ground_state": {"method": "r²SCAN", "program": "our DFT code", "energy_above_hull_meV_per_atom": 50, "magnetic_order": "ferromagnetic"}, "notes_on_the_results": {"notes": ["Within 1.5 eV of the Fermi level the density of states, per eV and atom and averaged over about 0.1 eV, is highest (1.85) at the lower end of that range. Within 1.5 eV of the Fermi level it is lowest (0.57) at the upper end of that range."]}, "run_times": {"this_property": ["Our DFT code, r²SCAN single point with density of states (10 atoms, 10×10×10 k-mesh, 18×18×18 k-mesh for the density of states, spin-polarised): 2.1 min on 16 vCPUs (AMD EPYC)."]}}